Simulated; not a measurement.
{"property": "capture of carriers at a defect's level", "host": "SiGe, ordered as zinc blende (the real alloy is random)", "formula": "SiGe", "space_group": "F-43m", "defect": "S on a site of Si", "symbol": "S_Si", "level": "(+2/+1)", "series": ["Capture at the levels of S_Si in SiGe, ordered as zinc blende (the real alloy is random)", "Capture at the (+2/+1) level of S_Si in SiGe, ordered as zinc blende (the real alloy is random), alone and with a neighbouring defect", "Capture at the (+2/+1) level of defects on a site of Si in SiGe, ordered as zinc blende (the real alloy is random)", "Capture at the (+2/+1) level of S on a group-IV site, in several hosts"], "method": "Every value is calculated by DFT, and not measured, in our plane-wave PAW DFT code. Each is under its method's name: the screened hybrid HSE06; DD-r²SCAN, which is r²SCAN with a share of 1/ε∞ = 0.081 of unscreened exact exchange; the middle-range hybrid HISS; or plain r²SCAN, whose gap is too narrow. The cell has 216 sites, on r²SCAN's lattice, with a shifted 2×2×2 k-mesh and smooth cutoffs centred on 360 eV (HSE06 and HISS) and 390 eV (DD-r²SCAN and r²SCAN). The defect's runs and the band edges take large frozen cores for Ge. Each charge's start came from a search of many sites, shapes and spins in r²SCAN and HSE06. HSE06 relaxed those starts. To find two states that a downhill path joins, one charge's structure is then given the other charge and relaxed. Each method relaxed both states at those spins, and followed each along the line through the minima, with closed shells kept unpolarised. Lower electronic states were searched for at both minima's structures, and not at the other points. The points take a looser SCF tolerance than the default, which moved a test's energy by under 0.2 meV. Where the carrier leaves its orbital on the defect, the difference of the two curves is extended as a straight line. Levels have Kumagai and Oba's correction (Phys. Rev. B 89, 195205), and count from that method's own band edges. Cross-sections follow Alkauskas, Yan and Van de Walle (Phys. Rev. B 90, 075202), on each method's anharmonic curves. All take HSE06's electron–phonon coupling with the bands within 26 meV of the edge, uncorrected for the cell's charge, and a point charge's Sommerfeld factor at HSE06's harmonic mean mass. That analysis is by our own code. There is no spin–orbit coupling, dispersion term, vibrational entropy or narrowing of the gap by vibrations.", "lab_check": {"result": "This kind missed most of the marks that were set before it was compared with measurements. Only its levels passed. The figures are HSE06's, mostly for Si, Ge and GaN, and no gate oxide or silicon nitride was checked.", "levels": "Passed in HSE06 and DD-r²SCAN, and missed in the other two. 55 of 57 were found, and missed by 0.13 eV on average (10% of the gap), and by up to 0.67. DD-r²SCAN's missed by 0.13, HISS's by 0.18 and r²SCAN's by 0.28. Differences within a host missed by 0.14 eV, which is 90% of their mean size, though those over 0.2 eV had the right sign in 93% of pairs. The only three in oxides (Ga₂O₃ and ZnO) were all about 0.4 eV too shallow (34 to 71% of their depth). HSE06's gaps of GaN and AlN are 8% too narrow, and the other hybrids' 5 to 16% too wide. Oxides' gaps may be further off.", "relaxation_energies": "Missed. 20 were too large by 0.17 eV on average (53% of the measured mean), as an offset and not a factor, and the other hybrids' were larger still. In GaN about 0.07 eV of that comes from how the measured ones are defined. Changes within a host were good to 28%, and those over 0.1 eV had the right sign in 96% of pairs. Ten phonon energies were 37% too low, largely as they leave out the ions beyond the cell.", "light": "Missed. All 16 energies were too low, by 0.45 eV on average (17%; DD-r²SCAN's missed by 12% and HISS's by 11%) and by up to 1.3 in ZnO, though changes over 0.2 eV within a host all had the right sign. Ten widths in GaN were within 11% on average, but their order was unreliable.", "cross_sections": "Missed badly. 30 of 44 got a value. The 16 that release under three times their relaxation energy were off by a median factor of 10, and by up to 10⁵. The other 14 were off by a median factor of about 6,000, and by up to 10¹⁰ or more, nearly all too low, as were all 7 at attractive centres.", "barriers": "Missed. The cross-sections' own had a value for only 11, which missed by 0.02 eV on average, or as much as their size. Of the 16 classical barriers on the curves, 8 were under 0.1 eV, and the rest were 0.12 to 2.3 eV. So a high barrier or a small cross-section here doesn't show that the real capture is slow."}, "known_error": "A random sample, of 69 levels of 25 defects, was repeated in HSE06 in a cell about twice as large, at one k-point. In gaps over 2 eV the levels moved by 0.3% of the gap on average, the relaxation energies by 1.5% of their mean and the barriers by 5% of theirs. In narrower gaps those were 1.3%, 7% and 27%, the last mostly in a few cases. Cross-sections typically moved under twofold, but at worst by over 10⁵ (in Ge). By the later, fuller set of those repeats, about one in nine distances between the minima, and one in seven Huang–Rhys factors, moved by 10% or more. Searching 26 crossings in all coordinates changed their barriers by about 20% of their mean, and lowered 5 by over 0.1 eV. In a small cell, VASP's HSE06 repeated 172 sums of the two relaxation energies to 0.3% of their mean in the wider gaps, and to 0.5% in the narrower. In one more it ended in another electronic state, and was 55% higher. A barrier that rests on an extended curve is rough. Searching 47 defects again, with three times the random moves, found a state that was over 0.1 eV lower at 5 of their 154 stable charges (3%), all in oxides.", "definitions": "Q is the mass-weighted distance along the straight line from the higher charge's minimum (x = 0) to the lower's (x = 1). A charge's relaxation energy is its energy at the other's structure above its own minimum. Its phonon energy is from the cell's curvature along Q about that minimum, and its Huang–Rhys factor counts the phonons in its relaxation. A barrier on the curves is the least classical energy at which the two states meet, with the carrier at its band's edge. Tunnelling or a crossing off the line can make a real activation energy far lower, and a repulsive centre's field adds to it. Marcus's is (released − λ)²/4λ, for the mean relaxation energy λ, where the two are within twofold. A capture is inverted if it releases more than the final charge's relaxation energy. Light's energies are vertical ones, between the level and that band's edge. They're given where they lie in the gap and both charges keep the carrier on the defect, and don't show that it glows. A width is at half height, for a Gaussian. It takes one vibration along the line for all those in the cell, and so is narrower than they would give wherever soft and stiff ones both take part. A cross-section is for direct capture by many phonons alone, into one final structure, and is the coefficient over √(3kT/m), with the density-of-states mass. It leaves out capture through excited or hydrogen-like states, other vibrations, Auger capture and light, so a real one can be far larger. The carrier is taken to be in its band, though many oxides trap holes by themselves. A host's atom between the sites, with an empty site beside it, has sometimes just swung aside by about 1 Å, with its bonds whole. A small v is a vacancy.", "band_gap_eV": {"HSE06": 1.09, "DD-r²SCAN": 1.1, "HISS": 1.35, "r²SCAN": 0.77}, "level_above_valence_band_eV": {"HSE06": 0.42, "DD-r²SCAN": 0.34, "HISS": 0.65, "r²SCAN": 0.14}, "distance_between_the_minima_u½Å": {"HSE06": 0.6, "DD-r²SCAN": 0.62, "HISS": 0.6, "r²SCAN": 0.6}, "longest_move_of_an_atom_Å": {"HSE06": 0.02, "DD-r²SCAN": 0.02, "HISS": 0.02, "r²SCAN": 0.02}, "states": [{"charge": 2, "net_spin_μB": 0, "structure_in_HSE06": "One S lies on a 4-fold site of Si, with 4 Ge at 2.51 Å.", "relaxation_energy_eV": {"HSE06": 0.03, "DD-r²SCAN": 0.03, "HISS": 0.03, "r²SCAN": 0.03}, "phonon_energy_meV": {"HSE06": 27, "DD-r²SCAN": 27, "HISS": 28, "r²SCAN": 26}, "Huang_Rhys_factor": {"HSE06": 1.2, "DD-r²SCAN": 1.2, "HISS": 1.2, "r²SCAN": 1.2}}, {"charge": 1, "net_spin_μB": 1, "structure_in_HSE06": "One S lies on a 4-fold site of Si, with 4 Ge at 2.52 Å.", "relaxation_energy_eV": {"HSE06": 0.03, "DD-r²SCAN": 0.03, "HISS": 0.03, "r²SCAN": 0.03}, "phonon_energy_meV": {"HSE06": 27, "DD-r²SCAN": 27, "HISS": 28, "r²SCAN": 27}, "Huang_Rhys_factor": {"HSE06": 1.2, "DD-r²SCAN": 1.2, "HISS": 1.2, "r²SCAN": 1.1}}], "electron_capture": {"reaction": "S_Si(+2) + e⁻ → S_Si(+1)", "centre": "attractive", "energy_released_eV": {"HSE06": 0.68, "DD-r²SCAN": 0.76, "HISS": 0.7, "r²SCAN": 0.63}, "barrier_rests_on_an_extended_curve_in": "HSE06, DD-r²SCAN, HISS and r²SCAN", "barrier_on_the_curves_eV": {"HSE06": "over 2.5", "DD-r²SCAN": "over 2.5", "HISS": "over 2.5", "r²SCAN": "over 2.5"}, "Marcus's_barrier_eV": {"HSE06": "over 2.5", "DD-r²SCAN": "over 2.5", "HISS": "over 2.5", "r²SCAN": "over 2.5"}, "emitted_light_eV": {"HSE06": 0.64, "DD-r²SCAN": 0.73, "HISS": 0.67, "r²SCAN": 0.6}, "its_width_at_0_K_eV": {"HSE06": 0.07, "DD-r²SCAN": 0.07, "HISS": 0.07, "r²SCAN": 0.07}, "absorbed_light_that_frees_the_carrier_eV": {"HSE06": 0.71, "DD-r²SCAN": 0.79, "HISS": 0.74, "r²SCAN": 0.66}, "doubts_on_the_cross_section": "In HSE06 the capture releases over three times its relaxation energy, where one vibration gives far too little, and other routes usually take over. An attractive centre often captures much faster through its hydrogen-like states.", "direct_multiphonon_cross_section_at_300_K_cm²": {"HSE06": "under 1e-24", "DD-r²SCAN": "under 1e-24", "HISS": "under 1e-24", "r²SCAN": "under 1e-24"}, "in_HSE06": {"coupling_eV_per_u½Å": 0.018, "coupling_taken_at": "S_Si(+1)", "Sommerfeld_factor_at_300_K": 13.0}}, "hole_capture": {"reaction": "S_Si(+1) + h⁺ → S_Si(+2)", "centre": "repulsive", "energy_released_eV": {"HSE06": 0.42, "DD-r²SCAN": 0.34, "HISS": 0.65, "r²SCAN": 0.14}, "barrier_on_the_curves_eV": {"HSE06": 1.23, "DD-r²SCAN": 0.76, "HISS": "over 2.5", "r²SCAN": 0.1}, "Marcus's_barrier_eV": {"HSE06": 1.17, "DD-r²SCAN": 0.72, "HISS": "over 2.5", "r²SCAN": 0.1}, "emitted_light_eV": {"HSE06": 0.38, "DD-r²SCAN": 0.31, "HISS": 0.61, "r²SCAN": 0.11}, "its_width_at_0_K_eV": {"HSE06": 0.07, "DD-r²SCAN": 0.07, "HISS": 0.07, "r²SCAN": 0.07}, "absorbed_light_that_frees_the_carrier_eV": {"HSE06": 0.45, "DD-r²SCAN": 0.37, "HISS": 0.68, "r²SCAN": 0.17}, "doubts_on_the_cross_section": "In HSE06 the capture releases over three times its relaxation energy, where one vibration gives far too little, and other routes usually take over. The coupling along the line is very weak, as it is where symmetry forbids it, so other vibrations, or a band just past the edge, may carry the capture.", "direct_multiphonon_cross_section_at_300_K_cm²": {"HSE06": "under 1e-24", "DD-r²SCAN": "under 1e-24", "HISS": "under 1e-24", "r²SCAN": 6.4e-22}, "in_HSE06": {"coupling_eV_per_u½Å": 0.0, "coupling_taken_at": "S_Si(+2)", "Sommerfeld_factor_at_300_K": 0.082}}, "agreement_between_methods": {"the_level_lies": {"in the gap's lower half": "HSE06, DD-r²SCAN, HISS and r²SCAN"}, "the_lower_barrier_on_the_curves_is": {"the hole's": "HSE06, DD-r²SCAN and r²SCAN", "neither, within 0.05 eV or both too high": "HISS"}, "the_electron's_capture_is": {"inverted": "HSE06, DD-r²SCAN, HISS and r²SCAN"}, "the_hole's_capture_is": {"inverted": "HSE06, DD-r²SCAN, HISS and r²SCAN"}, "range_of_λ_among_the_hybrids_as_percent_of_its_mean": 6}, "atoms_in_HSE06": {"orbital_that_takes_the_carrier": "By Löwdin's projections at x = 0.5 and one k-point, which can make like atoms differ, it has 14% on Ge3 (mostly p), 14% on Ge4 (mostly p), 14% on Ge1 (mostly p), 10% on Ge2 (mostly p) and 10% on S1 (mostly s), and 9% on the half of the atoms that is furthest from the defect.", "bonds_and_near_distances_that_change_most_Å_from_+2_to_+1": ["Ge4–Si6 2.409 → 2.393", "Ge4–Si2 2.409 → 2.393", "Ge4–Si3 2.408 → 2.393", "Si5–Ge3 2.408 → 2.393", "Si1–Ge3 2.408 → 2.393", "Ge2–Si4 2.408 → 2.393"], "columns": "atom | place at x = 0, in Å from the defect's middle | move to x = 1, in Å | moments at x = 0 and 1, in μB", "nearest_atoms": ["S1 | 0.00 0.00 0.00 | 0.00 0.00 0.00 | 0.00 0.06", "Ge1 | 1.45 -1.45 1.45 | 0.01 -0.01 0.01 | 0.00 0.11", "Ge2 | -1.45 1.45 1.45 | -0.01 0.01 0.01 | 0.00 0.11", "Ge3 | -1.45 -1.45 -1.45 | -0.01 -0.01 -0.01 | 0.00 0.11", "Ge4 | 1.45 1.45 -1.45 | 0.01 0.01 -0.01 | 0.00 0.11", "Si1 | 0.04 -2.79 -2.79 | -0.01 0.00 0.00 | 0.00 0.01", "Si2 | 2.79 -0.04 -2.79 | 0.00 0.02 0.00 | 0.00 0.01", "Si3 | 2.79 2.79 0.04 | 0.00 0.00 -0.02 | 0.00 0.01", "Si4 | -2.79 2.79 -0.04 | 0.00 0.00 0.01 | 0.00 0.01", "Si5 | -2.79 0.04 -2.79 | 0.00 -0.01 0.00 | 0.00 0.01", "Si6 | -0.04 2.79 -2.79 | 0.02 0.00 0.00 | 0.00 0.01"]}, "curves_in_HSE06": {"columns": "x | Q in u½Å | the cell's energy in eV above its own minimum, of S_Si(+2) | of S_Si(+1). Brackets mark a point that the curve leaves out, as one charge's electrons are changing their state there or before it, and a dash one that wasn't obtained.", "points": ["-9.38 | -5.66 | 2.593 | (3.107)", "-6.83 | -4.11 | 1.394 | 1.823", "-4.42 | -2.67 | 0.594 | 0.896", "-2.11 | -1.27 | 0.137 | 0.300", "0.00 | 0.00 | 0.000 | 0.032", "0.50 | 0.30 | 0.008 | 0.008", "1.00 | 0.60 | 0.031 | 0.000", "3.11 | 1.87 | 0.307 | 0.143", "5.30 | 3.20 | 0.909 | 0.606", "7.51 | 4.53 | 1.848 | 1.406", "9.79 | 5.90 | 3.189 | 2.607"]}, "host_crystal": {"primitive_cell_Å": ["2.7734 -2.7734 0.0000", "-2.7734 0.0000 -2.7734", "2.7734 2.7734 0.0000"], "supercell_matrix": [[3, 6, 3], [3, 0, 3], [3, 0, -3]], "nearest_image_Å": 16.6, "means_over_directions_in_HSE06": {"optical_permittivity": 12.37, "static_permittivity": 12.4}, "masses_of_one_band_and_valley_in_HSE06": {"electron": {"density_of_states": 0.33, "harmonic_mean": 0.26}, "hole": {"density_of_states": 0.46, "harmonic_mean": 0.16}}}, "run_times": ["HSE06 relaxation and search for lower electronic states in our DFT code, 3 runs (216 atoms): 30 to 42 s each on one H100.", "HSE06 in our DFT code: both charges' relaxations, the points of both curves, and the searches for lower electronic states (216 atoms): 294 s on one H100.", "HSE06 relaxation of the perfect supercell, and band edges in the primitive cell, in our DFT code (216 atoms): 20 s on one H200.", "HSE06 electron–phonon couplings with the band edges in our DFT code (216 atoms): 299 s on one H100.", "DD-r²SCAN in our DFT code: both charges' relaxations, the points of both curves, and the searches for lower electronic states (216 atoms): 430 s on one H100.", "DD-r²SCAN relaxation of the perfect supercell, and band edges in the primitive cell, in our DFT code (216 atoms): 28 s on one H200.", "HISS in our DFT code: both charges' relaxations, the points of both curves, and the searches for lower electronic states (216 atoms): 308 s on one H100.", "HISS relaxation of the perfect supercell, and band edges in the primitive cell, in our DFT code (216 atoms): 24 s on one H200.", "r²SCAN in our DFT code: both charges' relaxations, the points of both curves, and the searches for lower electronic states (216 atoms): 1,656 s on 32 vCPUs (AMD EPYC).", "r²SCAN relaxation of the perfect supercell, and band edges in the primitive cell, in our DFT code (216 atoms): 45 s on 32 vCPUs (AMD EPYC)."]}